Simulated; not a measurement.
{"property": "formation energy and charge levels of a defect in a 2D semiconductor or insulator", "host": "monolayer HfS₂ (1T)", "formula": "HfS2", "defect": "an interstitial of O inside the layer", "symbol": "O_i", "series": ["Interstitials in monolayer HfS₂, with what is put in changing", "Monolayers with O as an interstitial, with the host changing"], "method": "Plane-wave PAW DFT in our DFT code, on a free-standing monolayer that repeats only in its plane, with no symmetry and no vibrations. r²SCAN+rVV10 made 104 rough relaxations in a cell of 36 sites at one k-point, from different sites, remade bonds, random moves and net spins, and from the lowest neutral shapes among 120 relaxations in a learned potential. The search had no starts from the learned potential PET-MAD. In 3,051 other cases its starts gave a neutral form over 0.1 eV (4% of a typical gap) below the other first starts' in 1.0%, and such a form of another defect in 2.4%. That test covered only neutral states. r²SCAN+rVV10 relaxed the lowest few at each charge in the main cell of 108 sites at Γ, and HSE06, which has no dispersion here, relaxed the lowest few of those, and each charge's shape at the next. r²SCAN+rVV10 also tried HSE06's lowest. rev-vdW-DF2 relaxed only r²SCAN+rVV10's lowest, or failing that HSE06's. Each of these three functionals has its own lattice, which is held. Forces were brought under 0.025 eV/Å. The charges from −2 to +2 were tried. The screened hybrid is a single point on HSE06's structure. It is r²SCAN with a share of exact exchange that follows the sheet's calculated screening, from 10% at short range to 100% at long range. Spin–orbit coupling is only in the values that name it, which are single points with any moment along the normal. Each listed charge's lowest state in the main cell was tested by our DFT code's search for lower electronic states. A charged cell is corrected to a lone defect by our own form of the dielectric-slab correction (after Komsa and others, Phys. Rev. X 4, 031044), with r²SCAN+rVV10's static polarisabilities and the far atoms' potentials.", "lab_check_and_known_error": "This kind missed its lab check for levels, sites and ionisation energies, and passed it for the type of doping. The levels were measured by tunnelling in Mo and W dichalcogenides on substrates, while these sheets are free, and are themselves uncertain by 0.1 to 0.35 eV. With spin–orbit shifts added, HSE06's one-electron levels missed 21 measured depths by 0.30 eV on average (14% of the gap, against a mark of 10%), mostly by being shallower, and ordered 87% of clearly different pairs rightly. Its charge transition levels missed 12 by 0.29 eV (15%), the screened hybrid's by 0.27 (14%), and both ordered only 55% rightly. HSE06 had the measured type of doping in 24 of 26 cases, and the site, shape or spin in 10 of 14, some of them measured on thicker crystals, and two hosts' ionisation energies missed by 3% on average. Before doubtful measurements were set aside those were 25 of 29, 10 of 15 and, for three hosts, 6%. No formation energy was checked against a measurement. In r²SCAN+rVV10, and mostly in Mo and W dichalcogenides, a cell about twice as large moved formation energies and levels by 0.02 eV on average (under 1% of the mean energy or gap), though a shallow carrier's can move by 0.2. In that functional VASP repeated 49 formation energies to 0.02 eV on average (0.7% of their mean size), and 99 levels to under 0.01 eV (0.3% of the gap). In 59 cases from across this kind, a search with three times the starts found an HSE06 state that was over 0.1 eV lower (4% of a typical gap) at 10 of 195 charges, by up to 0.85 eV, though at none in a Mo or W dichalcogenide.", "definitions": "A defect counts as named while its guests stay near their sites and no other atom leaves its own by most of a bond. Other defects of the same atoms, such as swaps, weren't searched in full. Charge transition levels are thermodynamic, between the lowest shapes and spins found at each charge, and include the weakly screened energy of charging a sheet in vacuum. Of the band gaps, only the screened hybrid's and G₀W₀'s have that energy too, so a level just beyond another method's edge (a negative depth) can be inside a free sheet's gap. The screened hybrid's depths can be a few tenths of an eV too large, as its gap is mostly wider than G₀W₀'s and lacks spin–orbit coupling. A substrate or a dielectric would narrow the gap, and make donors and acceptors shallower. A carrier spreads over the cell if its mean weight on the outer half of the atoms is over 60% of that on all. A charge that is only such a carrier isn't counted, and a method that doesn't hold a charge has no value for its levels. A defect that is positive at mid-gap acts as a donor, and one that is negative as an acceptor, while a neutral one may still be a deep trap. There two charges are given where a level lies within 0.1 eV, and a neutral defect's spread carrier counts as given up. The screening length is 2π times the in-plane polarisability. One-electron levels are Kohn–Sham eigenvalues above that method's valence band, aligned by the far atoms with no charge correction. They're among the ten bands on either side of the last filled one, less those that spread over the cell. Without spin or spin–orbit coupling each holds two electrons. HSE06's solid reservoirs have r²SCAN+rVV10's cells, which are scaled to its own minimum unless they hold layers, chains or molecules. In a limit that is rich in one of the host's elements, the monolayer sets the other's, and no further compound is considered. A method in which the monolayer is unstable against its elements has no such limits. Heights count from the bent sheet, and nearest atoms are in Å from the defect's middle, with z along the normal. Moments are Hirshfeld's. A small v is a vacancy.", "notes": ["In HSE06 and r²SCAN+rVV10 neutral O_i is metastable, since the same atoms are lower as another defect, which is described at the end. No barrier between them was calculated, and no other neutral value is of that form.", "O_i(0) is counted, in r²SCAN+rVV10 and the runs that start from it, with another shape. There: One O lies 0.66 Å from the sheet's middle plane, with 1 S at 1.71 Å and 3 Hf at 2.16 and 2.25 (×2) Å. Of the host's atoms, these have drawn apart: Hf–S from 2.54 to 3.78 Å. The sheet bends by 0.2 Å across the cell.", "In HSE06 the charge +2 is stable over less than 0.15 eV, which is within the method's error."], "host_values": {"lattice_constants_Å": {"HSE06": [3.649], "r²SCAN+rVV10": [3.633], "rev-vdW-DF2": [3.629]}, "bonds_in_HSE06_Å": {"Hf–S": [2.55]}, "band_gap_eV": {"HSE06": 2.18, "screened hybrid": 3.05, "r²SCAN+rVV10": 1.63, "rev-vdW-DF2": 1.22, "r²SCAN+rVV10 with spin–orbit coupling": 1.56, "G₀W₀ from r²SCAN, on HSE06's structure": 3.04}, "valence_band_from_the_vacuum_eV": {"HSE06": -7.06, "screened hybrid": -7.5, "r²SCAN+rVV10": -6.71, "rev-vdW-DF2": -6.52, "r²SCAN+rVV10 with spin–orbit coupling": -6.64}, "static_screening_length_in_r²SCAN+rVV10_Å": 101.8, "carriers_trapped_by_the_perfect_sheet": {"about": "In the same cells and methods, the sheet with no defect was searched for a pair of holes or of electrons that traps itself, from joined atoms and broken bonds, and in HSE06 for a single carrier, from a few distortions. A positive depth means that they are lower trapped than in the band, and a negative one that the state is metastable. No barrier to trapping was calculated, and none of this was checked against a measurement.", "states": [{"carriers": "two holes", "structure_in_HSE06": "Of the host's atoms, these have drawn together: S–S from 3.65 to 2.09 Å. Of the host's atoms, these have drawn apart: Hf–S from 2.55 to 3.66 Å (×2). The sheet bends by 0.2 Å across the cell.", "transition": "(+2/0)", "above_the_valence_band_eV": {"HSE06": -0.27, "screened hybrid": 0.06, "r²SCAN+rVV10": -0.7}}]}, "formation_energy_eV_per_formula_unit": {"HSE06": -5.32, "r²SCAN+rVV10": -5.21, "rev-vdW-DF2": -4.72}}, "formation_energy_when_neutral_eV": {"caution": "Some of these results are doubtful; see the notes after them.", "from O₂ gas": {"HSE06": -0.76, "r²SCAN+rVV10": -0.96, "rev-vdW-DF2": -1.09}, "notes_on_the_results": {"caution": ["At the charge 0, r²SCAN+rVV10 has another shape or spin than HSE06, and rev-vdW-DF2 starts from that. At the charge 0 the same atoms were 0.7 eV lower as another defect, in HSE06, which isn't counted."]}}, "energy_released_as_the_free_neutral_atom_joins_the_sheet_eV": {"HSE06": 3.47, "r²SCAN+rVV10": 3.79, "rev-vdW-DF2": 4.18}, "charge_with_the_Fermi_level_at_mid_gap": {"HSE06": "0", "screened hybrid": "0", "r²SCAN+rVV10": "0", "rev-vdW-DF2": "0"}, "charges_stable_within_the_gap": {"HSE06": [2, 0, -2], "screened hybrid": [2, 0, -2]}, "charge_transition_levels": [{"transition": "(+2/+1)", "caution": "Some of these results are doubtful; see the notes after them.", "from_the_vacuum_eV": {"HSE06": -6.91, "screened hybrid": -7.07, "r²SCAN+rVV10": -7.1, "r²SCAN+rVV10 with spin–orbit coupling": -7.1}, "above_the_valence_band_eV": {"HSE06": 0.15, "screened hybrid": 0.43, "r²SCAN+rVV10": -0.4, "r²SCAN+rVV10 with spin–orbit coupling": -0.46}, "below_the_conduction_band_eV": {"HSE06": 2.04, "screened hybrid": 2.63, "r²SCAN+rVV10": 2.02, "r²SCAN+rVV10 with spin–orbit coupling": 2.03}, "notes_on_the_results": {"caution": ["At the charge +1 the carrier is lower when spread over the cell in r²SCAN+rVV10, where a higher state that holds it is counted. At the charge +2 the same atoms were 1.1 eV lower as another defect, in r²SCAN+rVV10's rough search, which isn't counted. At the charge +1 the same atoms were 1.1 eV lower as another defect, in r²SCAN+rVV10's rough search, which isn't counted. In HSE06 the charge +1 is never the lowest (negative U)."]}}, {"transition": "(+1/0)", "caution": "Some of these results are doubtful; see the notes after them.", "from_the_vacuum_eV": {"HSE06": -7.14, "screened hybrid": -7.15, "r²SCAN+rVV10": -7.1, "r²SCAN+rVV10 with spin–orbit coupling": -7.09}, "above_the_valence_band_eV": {"HSE06": -0.08, "screened hybrid": 0.34, "r²SCAN+rVV10": -0.39, "r²SCAN+rVV10 with spin–orbit coupling": -0.45}, "below_the_conduction_band_eV": {"HSE06": 2.26, "screened hybrid": 2.71, "r²SCAN+rVV10": 2.02, "r²SCAN+rVV10 with spin–orbit coupling": 2.01}, "notes_on_the_results": {"caution": ["In HSE06 the perfect sheet's own level for trapped holes is deeper than this one or within 0.2 eV of it, so in this step the defect holds them little better, if at all. At the charge 0, r²SCAN+rVV10 has another shape or spin than HSE06, and rev-vdW-DF2 starts from that. At the charge +1 the carrier is lower when spread over the cell in r²SCAN+rVV10, where a higher state that holds it is counted. At the charge +1 the same atoms were 1.1 eV lower as another defect, in r²SCAN+rVV10's rough search, which isn't counted. At the charge 0 the same atoms were 0.7 eV lower as another defect, in HSE06, which isn't counted. In HSE06 the charge +1 is never the lowest (negative U)."]}}, {"transition": "(0/-1)", "caution": "Some of these results are doubtful; see the notes after them.", "from_the_vacuum_eV": {"HSE06": -4.39, "screened hybrid": -4.51, "r²SCAN+rVV10": -4.78, "rev-vdW-DF2": -5.13, "r²SCAN+rVV10 with spin–orbit coupling": -4.83}, "above_the_valence_band_eV": {"HSE06": 2.67, "screened hybrid": 2.98, "r²SCAN+rVV10": 1.93, "rev-vdW-DF2": 1.39, "r²SCAN+rVV10 with spin–orbit coupling": 1.81}, "below_the_conduction_band_eV": {"HSE06": -0.48, "screened hybrid": 0.07, "r²SCAN+rVV10": -0.31, "rev-vdW-DF2": -0.17, "r²SCAN+rVV10 with spin–orbit coupling": -0.25}, "notes_on_the_results": {"caution": ["A carrier spreads over the cell at one of the two charges, so this value depends on the cell's size. In r²SCAN+rVV10 it moves by +0.12 eV from Γ to the zone's boundary. At the charge 0, r²SCAN+rVV10 has another shape or spin than HSE06, and rev-vdW-DF2 starts from that. At the charge -1 the carrier is lower when spread over the cell in r²SCAN+rVV10, where a higher state that holds it is counted. At the charge 0 the same atoms were 0.7 eV lower as another defect, in HSE06, which isn't counted. In HSE06 the charge -1 is never the lowest (negative U)."]}}, {"transition": "(-1/-2)", "caution": "Some of these results are doubtful; see the notes after them.", "from_the_vacuum_eV": {"HSE06": -6.38, "screened hybrid": -6.41, "r²SCAN+rVV10": -6.07, "rev-vdW-DF2": -5.89, "r²SCAN+rVV10 with spin–orbit coupling": -6.01}, "above_the_valence_band_eV": {"HSE06": 0.67, "screened hybrid": 1.08, "r²SCAN+rVV10": 0.63, "rev-vdW-DF2": 0.63, "r²SCAN+rVV10 with spin–orbit coupling": 0.63}, "below_the_conduction_band_eV": {"HSE06": 1.51, "screened hybrid": 1.97, "r²SCAN+rVV10": 0.99, "rev-vdW-DF2": 0.6, "r²SCAN+rVV10 with spin–orbit coupling": 0.94}, "notes_on_the_results": {"caution": ["A carrier spreads over the cell, so this is a shallow, band-like level whose depth is mostly set by the cell's size, above all in the screened hybrid. In r²SCAN+rVV10 it moves by -0.12 eV from Γ to the zone's boundary. At the charge -1 the carrier is lower when spread over the cell in r²SCAN+rVV10, where a higher state that holds it is counted. In HSE06 the charge -1 is never the lowest (negative U)."]}}, {"transition": "(+2/0)", "caution": "Some of these results are doubtful; see the notes after them.", "from_the_vacuum_eV": {"HSE06": -7.03, "screened hybrid": -7.11, "r²SCAN+rVV10": -7.1, "rev-vdW-DF2": -7.07, "r²SCAN+rVV10 with spin–orbit coupling": -7.1}, "above_the_valence_band_eV": {"HSE06": 0.03, "screened hybrid": 0.38, "r²SCAN+rVV10": -0.39, "rev-vdW-DF2": -0.55, "r²SCAN+rVV10 with spin–orbit coupling": -0.46}, "below_the_conduction_band_eV": {"HSE06": 2.15, "screened hybrid": 2.67, "r²SCAN+rVV10": 2.02, "rev-vdW-DF2": 1.77, "r²SCAN+rVV10 with spin–orbit coupling": 2.02}, "notes_on_the_results": {"caution": ["At the charge 0, r²SCAN+rVV10 has another shape or spin than HSE06, and rev-vdW-DF2 starts from that. At the charge +2 the same atoms were 1.1 eV lower as another defect, in r²SCAN+rVV10's rough search, which isn't counted. At the charge 0 the same atoms were 0.7 eV lower as another defect, in HSE06, which isn't counted."]}}, {"transition": "(0/-2)", "caution": "Some of these results are doubtful; see the notes after them.", "from_the_vacuum_eV": {"HSE06": -5.39, "screened hybrid": -5.46, "r²SCAN+rVV10": -5.42, "rev-vdW-DF2": -5.51, "r²SCAN+rVV10 with spin–orbit coupling": -5.42}, "above_the_valence_band_eV": {"HSE06": 1.67, "screened hybrid": 2.03, "r²SCAN+rVV10": 1.28, "rev-vdW-DF2": 1.01, "r²SCAN+rVV10 with spin–orbit coupling": 1.22}, "below_the_conduction_band_eV": {"HSE06": 0.51, "screened hybrid": 1.02, "r²SCAN+rVV10": 0.34, "rev-vdW-DF2": 0.21, "r²SCAN+rVV10 with spin–orbit coupling": 0.34}, "notes_on_the_results": {"caution": ["At the charge 0, r²SCAN+rVV10 has another shape or spin than HSE06, and rev-vdW-DF2 starts from that. At the charge 0 the same atoms were 0.7 eV lower as another defect, in HSE06, which isn't counted."]}}], "agreement_of_the_methods": "HSE06, r²SCAN+rVV10 and rev-vdW-DF2 agree on the sign of the formation energy from the elements, and span 0.33 eV, or 30% of the largest. HSE06, screened hybrid, r²SCAN+rVV10 and rev-vdW-DF2 agree on its charge at mid-gap. From the vacuum, the 3 functionals' (+2/+1) levels span 0.19 eV, or 9% of HSE06's gap. From the vacuum, the 3 functionals' (+1/0) levels span 0.05 eV, or 2% of HSE06's gap. From the vacuum, the 4 functionals' (0/-1) levels span 0.74 eV, or 34% of HSE06's gap. From the vacuum, the 4 functionals' (-1/-2) levels span 0.52 eV, or 24% of HSE06's gap. From the vacuum, the 4 functionals' (+2/0) levels span 0.08 eV, or 4% of HSE06's gap. From the vacuum, the 4 functionals' (0/-2) levels span 0.12 eV, or 5% of HSE06's gap.", "states": [{"charge": 2, "method": "HSE06", "net_spin_μB": 0, "structure": "One S lies 0.40 Å outwards and 1.02 Å sideways from a site of S, with 1 S at 2.09 Å and 2 Hf at 2.69 and 2.83 Å. From it, that site's other neighbours are 1 Hf at 3.98 Å. One O lies 1.05 Å from the sheet's middle plane, with 1 S at 1.64 Å and 2 Hf at 2.18 and 2.21 Å. Of the host's atoms, these have drawn apart: Hf–S from 2.55 to 3.05 Å and Hf–S from 2.55 to 3.58 Å. The sheet bends by 0.2 Å across the cell.", "Bader_charges_e": ["S -0.56", "O -1.32"], "one_electron_levels_in_the_gap_eV": {"HSE06": [], "r²SCAN+rVV10 with spin–orbit coupling": []}, "charge_correction_eV": 1.92, "nearest_atoms": ["S -0.30 1.36 1.76", "O 0.30 -1.36 0.99", "S 1.08 -0.21 1.87", "Hf 0.76 -3.25 0.00", "Hf -1.09 -0.20 -0.28", "Hf 1.01 3.14 -0.01", "Hf -3.10 3.29 -0.30", "S -1.03 -2.25 -1.60", "S -2.85 -1.08 1.27", "Hf 2.90 0.12 -0.16", "S -1.08 -4.22 1.39", "S 2.88 2.18 1.38", "S 2.60 -2.08 -1.35", "S -0.95 4.06 -1.32", "S 0.87 1.00 -1.40", "S -2.87 5.13 1.37", "S 0.85 5.18 1.45", "S -4.59 2.11 1.29", "S -2.80 1.07 -1.52", "S 2.58 -4.15 1.47", "Hf -2.91 -3.25 -0.11"], "next_states_found": [{"higher_by_eV": {"HSE06": 0.06}, "net_spin_μB": 0, "structure": "One S lies 0.40 Å outwards and 1.26 Å sideways from a site of S, with 1 S at 2.08 Å and 2 Hf at 2.53 and 2.80 Å. From it, that site's other neighbours are 1 Hf at 4.05 Å. One O lies 1.51 Å inwards and 1.06 Å sideways from a site of S, with 1 S at 1.74 Å and 2 Hf at 2.07 Å. Of the host's atoms, these have drawn apart: Hf–S from 2.55 to 3.21 Å. The sheet bends by 0.2 Å across the cell."}]}, {"charge": 1, "method": "HSE06", "net_spin_μB": 1, "structure": "One O lies 1.12 Å from the sheet's middle plane, with 1 S at 1.62 Å and 2 Hf at 2.25 Å. Of the host's atoms, these have drawn apart: Hf–S from 2.55 to 3.33 Å (×2).", "largest_moments_μB": ["S 0.64", "O 0.13", "S 0.05", "S 0.05"], "Bader_charges_e": ["O -1.32"], "one_electron_levels_in_the_gap_eV": {"HSE06": ["1.08: down, empty, 79% on S, 11% on O, 9% on Hf"], "r²SCAN+rVV10 with spin–orbit coupling": ["0.33: empty"]}, "charge_correction_eV": 0.49, "nearest_atoms": ["O 0.00 0.00 1.09", "S 1.23 0.71 1.88", "Hf -1.42 1.32 -0.05", "Hf 0.43 -1.88 -0.07", "S -1.37 -0.78 -1.51", "S -1.35 -2.87 1.40", "S -3.16 0.27 1.41", "Hf 2.57 1.49 -0.22", "S 0.52 2.35 -1.38", "S 2.29 -0.71 -1.39", "S 2.29 -2.77 1.41", "S -1.25 3.37 1.44", "Hf -3.19 -1.84 -0.06"], "next_states_found": [{"higher_by_eV": {"HSE06": 1.43}, "net_spin_μB": 1, "structure": "One S lies 0.39 Å outwards and 1.02 Å sideways from a site of S, with 1 S at 2.09 Å and 2 Hf at 2.69 and 2.83 Å. From it, that site's other neighbours are 1 Hf at 3.97 Å. One O lies 1.06 Å from the sheet's middle plane, with 1 S at 1.64 Å and 2 Hf at 2.19 and 2.21 Å. Of the host's atoms, these have drawn apart: Hf–S from 2.55 to 3.04 Å and Hf–S from 2.55 to 3.58 Å. The sheet bends by 0.1 Å across the cell."}]}, {"charge": 0, "method": "HSE06", "net_spin_μB": 0, "structure": "One O lies 1.17 Å from the sheet's middle plane, with 1 S at 1.69 Å and 2 Hf at 2.09 and 2.14 Å. Of the host's atoms, these have drawn apart: Hf–S from 2.55 to 3.54 Å.", "Bader_charges_e": ["O -1.26"], "one_electron_levels_in_the_gap_eV": {"HSE06": [], "r²SCAN+rVV10 with spin–orbit coupling": []}, "nearest_atoms": ["O 0.00 0.00 1.26", "S 0.83 1.30 1.97", "Hf 0.41 -1.65 0.04", "Hf -1.19 1.54 0.38", "S -1.35 -0.47 -1.33", "S -1.38 -2.72 1.47", "S -3.18 0.50 1.59", "Hf 2.45 1.73 0.00", "S 2.25 -0.44 -1.26", "S 2.29 -2.61 1.48", "S 0.47 2.60 -1.27", "Hf -3.16 -1.56 0.04"], "next_states_found": [{"higher_by_eV": {"HSE06": 0.01}, "net_spin_μB": 0, "structure": "One O lies 0.73 Å from the sheet's middle plane, with 1 S at 1.70 Å and 3 Hf at 2.17 and 2.26 (×2) Å. Of the host's atoms, these have drawn apart: Hf–S from 2.55 to 3.77 Å. The sheet bends by 0.2 Å across the cell."}, {"higher_by_eV": {"HSE06": 2.34}, "net_spin_μB": 2, "structure": "One O lies 1.22 Å from the sheet's middle plane, in line with a site of S on the sheet's far side along the normal, with 3 Hf at 2.08 Å. Of the host's atoms, these have drawn together: Hf–Hf from 3.65 to 3.26 Å (×3). The sheet bends by 0.4 Å across the cell."}]}, {"charge": -1, "method": "HSE06", "net_spin_μB": 1, "structure": "One O lies 1.21 Å from the sheet's middle plane, in line with a site of S on the sheet's far side along the normal, with 3 Hf at 2.08 Å. Of the host's atoms, these have drawn together: Hf–Hf from 3.65 to 3.25 Å and Hf–Hf from 3.65 to 3.26 Å (×2). The sheet bends by 0.4 Å across the cell.", "Bader_charges_e": ["O -1.26"], "holes_spread_over_the_cell": 1, "one_electron_levels_in_the_gap_eV": {"HSE06": [], "r²SCAN+rVV10 with spin–orbit coupling": []}, "charge_correction_eV": 0.5, "nearest_atoms": ["O 0.00 0.00 1.56", "Hf 1.62 -0.94 0.67", "Hf -0.01 1.88 0.67", "Hf -1.63 -0.94 0.67", "S 2.23 1.30 1.85", "S -0.02 -2.58 1.85", "S -2.25 1.29 1.85", "S -0.01 0.00 -1.13"]}, {"charge": -2, "method": "HSE06", "net_spin_μB": 0, "structure": "One O lies 1.20 Å from the sheet's middle plane, in line with a site of S on the sheet's far side along the normal, with 3 Hf at 2.08 Å. Of the host's atoms, these have drawn together: Hf–Hf from 3.65 to 3.25 Å (×3). The sheet bends by 0.4 Å across the cell.", "Bader_charges_e": ["O -1.26"], "one_electron_levels_in_the_gap_eV": {"HSE06": [], "r²SCAN+rVV10 with spin–orbit coupling": []}, "charge_correction_eV": 1.89, "nearest_atoms": ["O 0.00 0.00 1.53", "Hf 1.63 -0.94 0.65", "Hf 0.00 1.88 0.65", "Hf -1.63 -0.94 0.65", "S -2.23 1.29 1.85", "S 2.23 1.29 1.85", "S 0.00 -2.58 1.85", "S 0.00 0.00 -1.14"]}], "lowest_neutral_shapes_of_the_search": [{"method": "r²SCAN+rVV10, roughly, in the small cell", "above_the_lowest_eV": 0.0, "net_spin_μB": 0, "structure": "One O lies 0.71 Å from the sheet's middle plane, with 1 S at 1.71 Å and 3 Hf at 2.16 and 2.25 (×2) Å. Of the host's atoms, these have drawn apart: Hf–S from 2.54 to 3.77 Å."}, {"method": "r²SCAN+rVV10, roughly, in the small cell", "above_the_lowest_eV": 0.03, "net_spin_μB": 0, "structure": "One O lies 1.16 Å from the sheet's middle plane, with 1 S at 1.71 Å and 2 Hf at 2.09 and 2.13 Å. Of the host's atoms, these have drawn apart: Hf–S from 2.54 to 3.54 Å."}], "the_same_neutral_atoms_as_another_defect": {"lower_by_eV": {"HSE06": 0.7, "r²SCAN+rVV10": 0.69}, "method": "HSE06", "net_spin_μB": 0, "structure": "One S lies 1.22 Å beyond the sheet's outer plane of atoms, with 1 S at 2.04 Å and 1 Hf at 2.50 Å. One O lies 0.76 Å inwards and 0.14 Å sideways from a site of S, with 3 Hf at 2.08 (×2) and 2.12 Å."}, "run_times": ["r²SCAN+rVV10 single point in our DFT code (36 atoms): 14 s on 4 vCPUs (AMD EPYC).", "r²SCAN+rVV10 rough relaxations of the search, up to eight in turn, in our DFT code, 20 runs (37 atoms): 48 to 1,180 s each on 4 vCPUs (AMD EPYC 9755).", "relaxations with a learned potential, and not DFT (37 atoms): 12 s on one shared H100.", "r²SCAN+rVV10 single point in our DFT code, 7 runs (108 to 109 atoms): 45 to 201 s each on 16 vCPUs (AMD EPYC, AMD EPYC 9755).", "r²SCAN+rVV10 relaxation in our DFT code, 11 runs (109 atoms): 176 to 614 s each on 16 vCPUs (AMD EPYC 9755, Intel Xeon 6975P-C).", "HSE06 single point in our DFT code (108 atoms): 14 s on one H200.", "HSE06 relaxation in our DFT code, 14 runs (109 atoms): 15 to 35 s each on one H100.", "r²SCAN+rVV10 search for a lower electronic state in our DFT code, 8 runs (109 atoms): 434 to 592 s each on 16 vCPUs (AMD EPYC 9755, Intel Xeon 6975P-C).", "HSE06 search for a lower electronic state in our DFT code, 8 runs (109 atoms): 49 to 78 s each on one H100.", "screened hybrid single point in our DFT code (108 atoms): 819 s on 16 vCPUs (AMD EPYC).", "screened hybrid single point with a search for a lower electronic state in our DFT code, 5 runs (109 atoms): 60 to 231 s each on one H100.", "rev-vdW-DF2 single point in our DFT code (108 atoms): 36 s on 16 vCPUs (AMD EPYC).", "rev-vdW-DF2 relaxation with a search for a lower electronic state in our DFT code, 5 runs (109 atoms): 155 to 635 s each on 16 vCPUs (AMD EPYC 9755, Intel Xeon 6975P-C).", "r²SCAN+rVV10 spin–orbit single point in our DFT code (108 atoms): 107 s on 32 vCPUs (AMD EPYC).", "r²SCAN+rVV10 spin–orbit single point with a search for a lower electronic state in our DFT code, 5 runs (109 atoms): 24 to 49 s each on one H100."]}